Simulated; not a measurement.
{"formula": "Ba2InNbO6", "space_group": "Fm-3m", "property": "Seebeck coefficient against doping and temperature", "of": {"carriers": "holes"}, "method": {"name": "Boltzmann equation at a constant relaxation time, on HSE06's bands with spin–orbit coupling, as our own script fitted them to its levels and r²SCAN's", "program": "The DFT code and BoltzTraP2 26.3.1"}, "notes": ["BoltzTraP2 interpolated the bands from 75 k-points that symmetry leaves distinct, and misses further points near the edges by about 1 meV.", "Each mass is that of one parabolic band with as many holes and the same conductivity or Seebeck coefficient.", "While one sign of carrier conducts, the coefficient depends on how the relaxation time changes with energy, and not on its length. The second set of values has scattering in proportion to the density of states, which in doped crystals missed measurements by more, nearly always falling short, and sometimes had the wrong sign.", "Doping only moves the Fermi level in the static crystal's bands, which is crude at 10²¹ per cm³. Phonon drag and polarons are left out, and whether the crystal can be so doped or so heated isn't calculated.", "The remaining notes are on the crystal's structure and ground state.", "In a wide-gap oxide of Ti, V, Nb, Ta, Mo or W, the gap in r²SCAN is typically 0 to 15% below the measured edge of absorption, by our tests."], "caution": "Some of these results are doubtful; see the notes after them.", "values": {"net_doping_per_cm3": [1e+18, 1e+19, 1e+20, 1e+21], "seebeck_coefficient_microvolt_per_K": {"300 K": [743, 545, 348, 164], "600 K": [828, 630, 432, 238], "900 K": [871, 672, 474, 278]}, "seebeck_coefficient_with_scattering_by_density_of_states_microvolt_per_K": {"300 K": [673, 475, 284, 126], "600 K": [777, 579, 382, 193], "900 K": [829, 631, 433, 239]}, "conductivity_over_relaxation_time_1e18_per_ohm_m_s": {"300 K": [0.014, 0.14, 1.4, 14], "600 K": [0.013, 0.13, 1.3, 12], "900 K": [0.011, 0.11, 1.1, 11]}, "fermi_level_below_the_valence_band_top_eV": {"300 K": [-0.15, -0.09, -0.03, 0.05], "600 K": [-0.37, -0.25, -0.13, 0.0], "900 K": [-0.6, -0.42, -0.24, -0.06]}, "conductivity_mass_in_electron_masses": {"300 K": [2.0, 2.0, 2.0, 2.1], "600 K": [2.2, 2.2, 2.2, 2.3], "900 K": [2.5, 2.5, 2.5, 2.5]}, "seebeck_mass_in_electron_masses": {"300 K": [6.9, 6.9, 6.9, 7.0], "600 K": [6.7, 6.7, 6.7, 6.6], "900 K": [6.2, 6.2, 6.2, 6.1]}, "highest_power_factor_over_relaxation_time_1e10_W_per_m_K2_s": {"300 K": 37, "600 K": 70, "900 K": 87}, "doping_at_that_power_factor_per_cm3": {"300 K": 1e+21, "600 K": 1e+21, "900 K": 1e+21}, "seebeck_coefficient_at_that_power_factor_microvolt_per_K": {"300 K": 164, "600 K": 238, "900 K": 278}, "gap_of_these_bands_eV": 5.12}, "structure": {"cell": {"a": 8.307}, "sites": [["Ba", "8c", 0.25, 0.25, 0.25], ["In", "4a", 0, 0, 0], ["Nb", "4b", 0.5, 0.5, 0.5], ["O", "24e", 0.2603, 0, 0]], "relaxed_in": "r²SCAN", "starting_structure": "a calculated one from the Materials Project"}, "ground_state": {"method": "r²SCAN", "program": "dft", "energy_above_hull_meV_per_atom": 0, "magnetic_order": "none"}, "notes_on_the_results": {"notes": ["The bands are r²SCAN's, corrected by a fit to HSE06's own levels at 52 k-points. Near the edges the fit misses a point that is left out of it by about 1 meV, on average.", "The bands have a gap of 5.12 eV, against a gap of 4.04 eV in r²SCAN with spin–orbit coupling.", "Within 0.3 eV of their top, the valence bands have maxima at Γ (one valley, shared by 2 bands), at Γ (one valley, 0.02 eV lower), at L (4 valleys, 0.15 eV lower) and at L (4 valleys, 0.21 eV lower). Valleys with a barrier of under 15 meV between them count as one.", "The highest power factor is sought among the dopings of 10¹⁷ to 10²¹ per cm³ that give the coefficient the carriers' own sign, and leave the Fermi level within 0.5 eV of the gap. At 300, 600 and 900 K it is still rising at one of those limits."], "on_the_method": {"known_error": "In our only tests with gaps over 1 eV in r²SCAN, on three oxides and TiCoSb, whose gaps reach 2.2 eV, it fell short of all 14 measured coefficients, typically by a third."}}, "run_times": {"this_property": ["r²SCAN+SOC single point with band energies, 3 runs (10 atoms, 4×4×4 k-mesh): from 10 s (bands at 7 k-points) to 25 s (bands at 20 k-points) on 4 vCPUs (AMD EPYC), summing to 51 s.", "r²SCAN+SOC single point with band energies (10 atoms, 4×4×4 k-mesh, bands at 76 k-points): 17 s on 16 vCPUs (AMD EPYC).", "Gaussian-process model of a hybrid's correction to the bands, 3 runs: 1 to 2 s each on 4 vCPUs (Intel Xeon), summing to 5 s.", "HSE06+SOC single point with band energies, 2 runs (10 atoms, 3×3×3 k-mesh, light settings): 62 s (bands at 20 k-points) and 85 s (bands at 28 k-points) on 16 vCPUs (AMD EPYC).", "BoltzTraP2, band interpolation and Boltzmann transport (10 atoms, 13 bands, 75 irreducible k-points): 8 s on 4 vCPUs (Intel Xeon).", "BoltzTraP2, band interpolation and search for valleys (10 atoms, 13 bands, 75 irreducible k-points): 4 s on 4 vCPUs (Intel Xeon).", "Together these used 48 vCPU-minutes."]}}